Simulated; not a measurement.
{"formula": "MnGaAlO4", "space_group": "Cmcm", "property": "altermagnetism and spin splitting", "method": {"name": "r²SCAN+U (U = 1.7 eV on Mn)", "program": "dft", "known_error": "Its classing of a given order agreed with a second analysis for all 137 antiferromagnets in our tests, and r²SCAN overstated the largest splitting by 40% in the one metal that we set against photoemission (Yang et al., arXiv:2405.12575)."}, "notes": ["These values belong to the calculated collinear order, which may well not be the real one, and another order would have others.", "The remaining notes are on the crystal's structure and ground state.", "In our tests on oxides of divalent Mn or Ni, the gap in r²SCAN with a U was mostly too narrow, by up to 1.8 eV.", "r²SCAN+U can choose the wrong magnetic order, or give one to a crystal that really has none."], "caution": "Some of these results are doubtful; see the notes after them.", "structure": {"cell": {"a": 5.855, "b": 8.893, "c": 6.055}, "sites": [["Mn", "4a", 0, 0, 0], ["Ga", "4c", 0, 0.3493, 0.25], ["Al", "4c", 0, 0.6462, 0.25], ["O", "8f", 0, 0.2448, 0.5089], ["O", "8g", 0.2229, 0.506, 0.25]], "relaxed_in": "r²SCAN+U (U = 1.7 eV on Mn)", "starting_structure": "a calculated one from the Alexandria database"}, "values": {"is_altermagnet": true, "largest_spin_moment_within_a_sphere_μB": 4.27, "wave_type": "d", "mean_splitting_in_the_top_1_eV_of_filled_states_eV": 0.004, "mean_splitting_in_the_bottom_1_eV_of_empty_states_eV": 0.002, "largest_splitting_in_those_filled_states_eV": 0.03, "is_clearly_below_other_sorts_of_order": false, "best_other_order_less_best_altermagnet_meV_per_magnetic_atom": 0.3}, "ground_state": {"method": "r²SCAN+U", "program": "dft", "energy_above_hull_meV_per_atom": 106, "magnetic_order": "antiferromagnetic"}, "notes_on_the_results": {"notes": ["In the calculated order, spins are opposed in all of the Mn–Mn pairs at 3.03 Å. The real crystal's pattern can be another.", "It is an altermagnet, of d-wave type. No translation or inversion takes one spin's atoms to the other's, but a twofold rotation does. So the two spins' bands are split, with a sign that changes across two surfaces through Γ. Of the orders that were searched, the best that isn't an altermagnet lies within 0.5 meV per Mn of it, which is too close to rank. That compares the best order of each sort on the structure and k-points of the search's rougher runs, and so leaves out what each gains by relaxing. An order that alternates from cell to cell is no altermagnet. For each of the 5 distinct ways to double the cell, the one that is most like this order was also run, with no atom moved from this order's own relaxed structure. The lowest of those, which alternates across the (110) planes, lies within 0.5 meV per Mn of it, which is too close to rank. The energy that is given for the best other order counts the lowest of the doubled cells too.", "The splittings leave out spin–orbit coupling, and are between each band and the same band of the other spin at its k-point. A mean splitting is over a mesh of 1,009 k-points that is skewed to keep off the planes where symmetry allows no splitting. The largest splitting found in the top 1 eV of the filled states is 0.030 eV, between −0.35 and −0.32 eV from the valence top, at a point near k = (0.25, 0.55, 0.18). Bands are paired in order of energy, which understates a splitting where they cross. Here k is in the reciprocal axes of the conventional cell."]}, "run_times": {"this_property": ["r²SCAN+U single point with band energies (14 atoms, 240 k-points, bands at 504 k-points, spin-polarised): 37 s on 16 vCPUs (AMD EPYC).", "r²SCAN+U single point, 6 runs (spin-polarised): from 9 s (14 atoms, 192 k-points) to 19 s (28 atoms, 96 k-points) on 16 vCPUs (AMD EPYC), summing to 80 s.", "Together these used 31 vCPU-minutes."]}}